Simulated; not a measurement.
{"formula": "La2Mn2Cu15", "space_group": "R-3m", "property": "relaxed structure and formation energy", "method": {"name": "r²SCAN", "program": "dft", "known_error": "On magnetic metals in our tests, it missed measured formation enthalpies by 0.08 eV per atom and volumes by 2% on average. Its competing phases and elements may have used any of our builds. Put on one zero, their energies agreed within 0.13 meV per atom in nine of ten, but about one magnetic run in fifty ended in another state."}, "notes": ["A learned potential took the relaxation's first steps, and DFT finished it. No distortion of lower symmetry was looked for, except any that an order of spins or orbitals brings, so the crystal may be unstable against one.", "The hull is built from a list of measured and predicted phases of these elements, in the same method. Most of those were relaxed by a learned potential and then loosely by DFT, which in a few left the potential's cell as it was.", "In our tests the cohesive energies of 22 transition metals missed by 0.4 eV per atom on average, and a compound carries its elements' errors in proportion.", "The states at the Fermi level are averaged over about 0.1 eV.", "A label such as Cu1 counts that element's sites, in the structure's order.", "The formation energy is relative to double hcp La, antiferromagnetic δ-Mn (lower in r²SCAN than its usual form) and fcc Cu.", "Our list of phases has no other structure of this formula, so none was compared.", "r²SCAN can give a metal moments that are too large, or that the real one lacks, and can choose the wrong order."], "structure": {"cell": {"a": 8.609, "c": 12.716}, "sites": [["La", "6c", 0, 0, 0.3469], ["Mn", "6c", 0, 0, 0.0963], ["Cu", "9d", 0.5, 0, 0.5], ["Cu", "18f", 0.2905, 0, 0], ["Cu", "18h", 0.1646, 0.8354, 0.1776]], "relaxed_in": "r²SCAN", "before_relaxation": {"source": "a calculated one from the Alexandria database", "space_group": "R-3m", "cell": {"a": 8.71, "c": 12.707}, "sites": [["La", "6c", 0, 0, 0.3423], ["Mn", "6c", 0, 0, 0.0969], ["Cu", "9d", 0.5, 0, 0.5], ["Cu", "18f", 0.2894, 0, 0], ["Cu", "18h", 0.1652, 0.8348, 0.1786]]}}, "values": {"formation_energy_eV_per_atom": -0.09, "energy_above_hull_meV_per_atom": 22, "cohesive_energy_eV_per_atom": 3.92, "band_gap_eV": 0.0, "states_at_fermi_level_per_eV_per_atom": 0.52, "unenhanced_sommerfeld_coefficient_mJ_per_K2_per_mol_of_atoms": 1.23, "density_g_per_cm3": 8.18, "volume_Å3_per_atom": 14.32, "magnetic_order": "antiferromagnetic", "kind_of_order_is_decided_in_this_method": true, "net_moment_μB_per_formula_unit": 0.0, "dimensions_of_bonding": 3, "is_polar": false, "nearest_neighbours_Å": {"Mn–Mn": 2.45, "Cu–Cu": 2.47, "La–Cu": 3.08}, "neighbours": {"La": "18 Cu at 3.08 to 3.38 Å, 1 Mn at 3.19 Å and 1 La at 3.89 Å", "Mn": "1 Mn at 2.45 Å, 12 Cu (3 at 2.64, 3 at 2.66 and 6 at 2.78 Å) and 1 La at 3.19 Å", "Cu1": "8 Cu (4 at 2.47 and 4 at 2.48 Å), 2 Mn at 2.64 Å and 2 La at 3.38 Å [icosahedron]", "Cu2": "8 Cu at 2.48 to 2.68 Å, 2 Mn at 2.78 Å and 2 La at 3.08 Å [distorted icosahedron]", "Cu3": "8 Cu at 2.47 to 2.68 Å, 1 Mn at 2.66 Å and 3 La (1 at 3.10 and 2 at 3.27 Å) [distorted icosahedron]"}, "lowest_mixture_of_other_formulas": [{"formula": "LaCu5", "space_group": "P6/mmm", "share_of_atoms": 0.474, "formation_energy_eV_per_atom": -0.137, "structure_is_from": "the Materials Project"}, {"formula": "LaCu13", "space_group": "Fm-3c", "share_of_atoms": 0.368, "formation_energy_eV_per_atom": -0.077, "structure_is_from": "the Materials Project"}, {"formula": "Mn2Cu", "space_group": "I4/mmm", "share_of_atoms": 0.158, "formation_energy_eV_per_atom": -0.118, "structure_is_from": "our own calculations"}], "energy_above_that_mixture_meV_per_atom": 22}, "run_times": {"relaxation_and_ground_state": ["The learned potential PET-OMat, first guess at the structure, which DFT may not use (19 atoms): 8 s on 4 vCPUs (AMD EPYC).", "r²SCAN single point, 3 runs (19 atoms, spin-polarised): from 28 s to 55 s (both of those: 112 k-points, light settings) on 4 vCPUs, summing to 2.2 min.", "r²SCAN single point, 9 runs (spin-polarised): from 16 s (19 atoms, 128 k-points, light settings) to 63 s (38 atoms, 64 k-points, light settings) on 16 vCPUs, summing to 5.8 min.", "r²SCAN relaxation, 2 runs (19 atoms, 175 k-points, spin-polarised, 5 steps): 15 to 74 s each on 16 vCPUs.", "r²SCAN single point with band energies (19 atoms, 400 k-points, bands at 98 k-points, spin-polarised): 1.8 min on 16 vCPUs (Intel Xeon).", "Together these used 2.6 vCPU-hours."]}}